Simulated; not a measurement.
{"material": "ZrO2 with La on 6.25% of the cation sites, Ge on 3.12% of the cation sites and compensating vacancies on 1.56% of the O sites, stress-free", "series": ["Fluorite oxides with 2 La on cation sites, 1 Ge on cation sites and 1 anion vacancy, in a cell of 32 formula units, stress-free: the host changes", "ZrO2 with 2 X on cation sites, 1 Ge on cation sites and 1 anion vacancy, in a cell of 32 formula units, stress-free: the element X changes", "ZrO2 with 2 La on cation sites, 1 X on cation sites and 1 anion vacancy, in a cell of 32 formula units, stress-free: the element X changes", "ZrO2 with 2n La on cation sites, n Ge on cation sites and n anion vacancies, in a cell of 32 formula units, stress-free: the number n changes"], "method": "Plane-wave PAW DFT in our DFT code, with static nuclei, in a neutral periodic cell of 32 formula units, Zr29La2GeO63. Structures were searched with the learned potential PET-MAD, which also proposed the steps, and relaxed on r²SCAN+rVV10's forces at the k-point (¼, ¼, ¼). Values in r²SCAN, PBEsol and LDA are each relaxed again in that functional, on its own lattice, and HSE06's are single points on the r²SCAN+rVV10 structures. Energies, gaps and charges are taken on four k-points that include Γ, after a search for lower electronic states, which also tries spin in the main method, and in the others if the gap is narrow. A gap is between the last filled and the first empty level there, a defect's included. The smooth cutoff is centred at 570 eV, or 510 eV in HSE06. The cell's edges are free and its angles held. The polar phase's long axis is a, its polar and spacer layers alternate along b, and its polar axis is c. Space groups are those of the pure oxides. The starting state was tested for a plateau by relaxing its atoms further, towards 0.001 eV/Å, and then its cell if they moved, and any fall of over 0.5 meV per formula unit was kept. The reversed states and any minimum on a route weren't tested so. The cations are in one fixed quasi-random arrangement. Coordinations are Hoppe's effective ones, with their weighted bond lengths. The dopants' and vacancies' sites aren't searched again in the reversed state, so it can differ in energy. Uniform reversal is a climbing elastic band on which the rows of anions along c are held in step, as is the ions' net shift along a and b. The atoms are otherwise free. A barrier is its top over the starting state. That top wasn't tested for a second unstable direction, so a lower way may lie beside it. The polarisation is half the charge that a reversal moves along c, by Berry phases. Those phases, and the images' and the reversed state's energies, are at (¼, ¼, ¼). The steepest slope is the field along c at which the band's own path would run downhill throughout. Nothing is relaxed in a field, so it only estimates the intrinsic coercive field. Real films switch by nuclei and moving walls, at lower fields. The free path holds no atoms, and its barrier depends on the cell's size. It was searched with PET-MAD, on which its way between the saddles rests. The other methods have only the saddle that is highest in the main one.", "known_errors": ["The checks against measurements give mean differences, for r²SCAN+rVV10 unless another method is named. Our marks were set beforehand. A value's is in brackets, and changes between compositions or stresses have to be within 50% of their size, with 80% going the right way.", "The polarisation by the tetragonal route, against spontaneous ones inferred from Y-doped HfO2 films: 12% off on 3 values (mark 20%). This met our marks.", "That polarisation, against √3 times the remanent one of (111) HfO2 films with Ce, Y or Zr: 2.1 times as large on 5 values (mark 20%); the changes are 46% off; 2 of 2 go the right way. This missed our marks. A remanent value counts only the part of a film that is polar and switches.", "The steepest slope of a uniform reversal's energy against its polarisation, on the route where it's least, against the coercive fields along c of (111) HfO2 films with Ce, Y or Zr: 7.7 times as large on 5 values (mark 50%). This missed our marks. Films switch by nuclei and moving walls.", "Barriers have no measured values. Other dopants weren't checked, nor the effects of vacancies or strain.", "VASP's r²SCAN+rVV10 differs by 4% on 22 barriers (of 74 meV per formula unit on average).", "In undoped crystals, on 24 barriers (of 106 meV per formula unit on average), the differences from the RPA are 5% for r²SCAN+rVV10, 7% for r²SCAN, 5% for PBEsol, 9% for LDA and 12% for HSE06.", "The free path is searched twice, the second time harder, and the lower sound one is kept. ", "Our DFT code warns that the Berry phases' mesh is coarse, but 2×2×4 k-points changed 15 polarisations by 0.3% at most.", "Another quasi-random arrangement of the dopants changed 48 uniform barriers by 11% on average, and 37 meV per formula unit at most."], "doubts": ["Some of these results are doubtful; see the notes after them."], "starting_state": {"r²SCAN+rVV10": {"a_b_c_A": [5.283, 5.104, 5.133], "volume_per_cation_site_A3": 34.6, "by_element": {"La": {"coordination": 7.0, "bond_A": 2.396, "bader_charge_e": 2.15}, "Zr": {"coordination": 6.5, "bond_A": 2.142, "bader_charge_e": 2.69}, "Ge": {"coordination": 4.0, "bond_A": 1.804, "bader_charge_e": 2.47}, "O": {"coordination": 3.2, "bond_A": 2.126, "bader_charge_e": -1.34}}, "mean_anion_shifts_from_fluorite_A": {"tetragonal_along_a": 0.319, "polar_along_c": 0.233, "antipolar_along_c": 0.221}}, "gap_eV": {"r²SCAN+rVV10": 4.19, "HSE06": 5.31}}, "uniform_reversal": {"by the tetragonal structure": {"motion": "The threefold oxygens go back through their fluorite sites, and the same layers end polar.", "barrier_meV_per_formula_unit": {"r²SCAN+rVV10": 25.5, "r²SCAN": 25.6, "PBEsol": 24.2, "HSE06": 26.3}, "polarisation_uC_per_cm2": {"r²SCAN+rVV10": 42.1, "r²SCAN": 40.3, "PBEsol": 43.2}, "steepest_slope_as_a_field_there_and_back_MV_per_cm": {"r²SCAN+rVV10": [8.1, 5.8], "r²SCAN": [6.9, 4.5], "PBEsol": [8.0, 6.4]}, "reversed_state's_energy_meV_per_formula_unit": {"r²SCAN+rVV10": 19.1, "r²SCAN": 19.3, "PBEsol": 17.0}, "r²SCAN+rVV10": {"band": "It began as a straight one by the undistorted tetragonal structure, since a band by way of the relaxed tetragonal minimum was higher.", "note": "A structure on the way lies below both polar states, so they're only metastable against it.", "anions'_mean_travel_against_the_cations_A": 0.465, "effective_charge_of_an_anion_over_that_travel_e": -1.99, "images": {"charge_switched_uC_per_cm2": [0.0, 5.2, 11.1, 17.9, 25.4, 33.1, 43.8, 52.0, 59.8, 66.5, 70.7, 78.5, 84.3], "energy_meV_per_formula_unit": [0.0, 2.6, 6.6, 6.6, 0.1, -8.8, -8.2, 2.9, 16.4, 24.0, 25.4, 21.6, 19.1], "largest_force_left_eV_per_A": 0.04}}, "top": {"r²SCAN+rVV10": {"a_b_c_A": [5.267, 5.121, 5.126], "volume_per_cation_site_A3": 34.56, "by_element": {"La": {"coordination": 7.3, "bond_A": 2.405, "bader_charge_e": 2.15}, "Zr": {"coordination": 6.3, "bond_A": 2.138, "bader_charge_e": 2.69}, "Ge": {"coordination": 4.9, "bond_A": 1.874, "bader_charge_e": 2.49}, "O": {"coordination": 3.1, "bond_A": 2.131, "bader_charge_e": -1.34}}, "mean_anion_shifts_from_fluorite_A": {"tetragonal_along_a": 0.3, "polar_along_c": -0.149, "antipolar_along_c": -0.126}}, "gap_eV": {"r²SCAN+rVV10": 4.15, "HSE06": 5.26}}}, "with the layers changing roles": {"motion": "The spacer layers turn polar as the polar ones turn into spacers. Halfway is the Pbcn structure, or the tetragonal one where the antipolar shift vanishes.", "barrier_meV_per_formula_unit": {"r²SCAN+rVV10": 26.2, "r²SCAN": 24.3, "PBEsol": 24.2, "HSE06": 23.9}, "polarisation_uC_per_cm2": {"r²SCAN+rVV10": 41.3, "r²SCAN": 39.5, "PBEsol": 42.0}, "steepest_slope_as_a_field_there_and_back_MV_per_cm": {"r²SCAN+rVV10": [13.4, 6.6], "r²SCAN": [10.7, 5.2], "PBEsol": [12.1, 6.5]}, "reversed_state's_energy_meV_per_formula_unit": {"r²SCAN+rVV10": 20.3, "r²SCAN": 18.2, "PBEsol": 18.4}, "antipolar_shift_near_halfway_A": {"r²SCAN+rVV10": 0.02, "r²SCAN": 0.02, "PBEsol": 0.02}, "r²SCAN+rVV10": {"note": "A structure on the way lies below both polar states, so they're only metastable against it.", "anions'_mean_travel_against_the_cations_A": 0.458, "effective_charge_of_an_anion_over_that_travel_e": -1.98, "images": {"charge_switched_uC_per_cm2": [0.0, 3.9, 7.7, 11.8, 16.3, 21.0, 26.1, 31.5, 39.4, 42.6, 45.6, 48.3, 52.0, 58.3, 63.2, 67.7, 71.0, 75.7, 79.2, 82.6], "energy_meV_per_formula_unit": [0.0, 1.5, 4.5, 6.8, 6.7, 3.1, -3.3, -10.4, -13.7, -7.6, 0.8, 8.2, 12.5, 18.1, 22.7, 25.6, 26.0, 23.9, 21.6, 20.3], "largest_force_left_eV_per_A": 0.07}}, "top": {"r²SCAN+rVV10": {"a_b_c_A": [5.274, 5.13, 5.133], "volume_per_cation_site_A3": 34.72, "by_element": {"La": {"coordination": 7.3, "bond_A": 2.403, "bader_charge_e": 2.15}, "Zr": {"coordination": 6.3, "bond_A": 2.137, "bader_charge_e": 2.69}, "Ge": {"coordination": 4.8, "bond_A": 1.86, "bader_charge_e": 2.47}, "O": {"coordination": 3.1, "bond_A": 2.128, "bader_charge_e": -1.34}}, "mean_anion_shifts_from_fluorite_A": {"tetragonal_along_a": 0.3, "polar_along_c": -0.153, "antipolar_along_c": 0.134}}, "gap_eV": {"r²SCAN+rVV10": 4.32, "HSE06": 5.45}}}, "across the cation planes": {"motion": "The threefold oxygens go on through a plane of cations, by the Pbcm structure. That moves charge the opposite way to the other two routes.", "barrier_meV_per_formula_unit": {"r²SCAN+rVV10": 126.7, "r²SCAN": 138.7, "PBEsol": 126.5, "HSE06": 157.7}, "polarisation_uC_per_cm2": {"r²SCAN+rVV10": 73.0, "r²SCAN": 73.8, "PBEsol": 72.2}, "steepest_slope_as_a_field_there_and_back_MV_per_cm": {"r²SCAN+rVV10": [17.7, 15.5], "r²SCAN": [17.7, 16.1], "PBEsol": [16.9, 15.4]}, "reversed_state's_energy_meV_per_formula_unit": {"r²SCAN+rVV10": 13.6, "r²SCAN": 13.7, "PBEsol": 11.4}, "r²SCAN+rVV10": {"anions'_mean_travel_against_the_cations_A": 0.801, "effective_charge_of_an_anion_over_that_travel_e": -2.0, "images": {"charge_switched_uC_per_cm2": [0.0, 6.6, 13.5, 25.2, 38.8, 56.2, 76.4, 92.1, 106.7, 118.8, 129.3, 137.9, 146.0], "energy_meV_per_formula_unit": [0.0, 8.1, 31.1, 66.6, 90.8, 114.7, 126.6, 118.7, 98.6, 73.4, 41.5, 19.1, 13.6], "largest_force_left_eV_per_A": 0.07}}, "top": {"r²SCAN+rVV10": {"a_b_c_A": [5.298, 5.032, 5.074], "volume_per_cation_site_A3": 33.82, "by_element": {"La": {"coordination": 6.9, "bond_A": 2.4, "bader_charge_e": 2.13}, "Zr": {"coordination": 6.2, "bond_A": 2.134, "bader_charge_e": 2.67}, "Ge": {"coordination": 4.7, "bond_A": 1.841, "bader_charge_e": 2.48}, "O": {"coordination": 3.0, "bond_A": 2.118, "bader_charge_e": -1.33}}, "mean_anion_shifts_from_fluorite_A": {"tetragonal_along_a": 0.371, "polar_along_c": 0.642, "antipolar_along_c": 0.641}}, "gap_eV": {"r²SCAN+rVV10": 3.82, "HSE06": 4.91}}}}, "easiest_uniform_route": {"r²SCAN+rVV10": "by the tetragonal structure or with the layers changing roles (within 2 meV)", "r²SCAN": "with the layers changing roles or by the tetragonal structure (within 2 meV)", "PBEsol": "by the tetragonal structure or with the layers changing roles (within 2 meV)", "HSE06": "with the layers changing roles"}, "lowest_free_path_found": {"search": "PET-MAD relaxed 14 paths, towards 3 reversed states. The one that was kept, by its r²SCAN+rVV10 top, began as the route by the tetragonal structure, taken as a moving front. It has 2 high summits in PET-MAD, of which r²SCAN+rVV10 refined 1.", "barrier_meV_per_formula_unit": {"r²SCAN+rVV10": 20.3, "r²SCAN": 20.4, "PBEsol": 18.6, "LDA": 17.8, "HSE06": 20.6}, "note": "Its rows of oxygen are in step at its top, as at a saddle of uniform reversal, though a single atom can lead the motion there. That top is lower than the bands above found.", "PET-MAD": {"deepest_well_on_the_way_under_both_polar_states_meV_per_formula_unit": 12}, "r²SCAN+rVV10": {"barrier_eV_per_cell": 0.65, "rows_of_oxygen_at_the_top": {"under a fifth of the way": 0, "on their way": 2, "over four fifths of the way": 6}}, "top": {"r²SCAN+rVV10": {"a_b_c_A": [5.274, 5.117, 5.127], "volume_per_cation_site_A3": 34.59, "by_element": {"La": {"coordination": 7.2, "bond_A": 2.407, "bader_charge_e": 2.15}, "Zr": {"coordination": 6.4, "bond_A": 2.14, "bader_charge_e": 2.69}, "Ge": {"coordination": 4.8, "bond_A": 1.871, "bader_charge_e": 2.5}, "O": {"coordination": 3.2, "bond_A": 2.132, "bader_charge_e": -1.34}}, "mean_anion_shifts_from_fluorite_A": {"tetragonal_along_a": 0.317, "polar_along_c": -0.193, "antipolar_along_c": -0.176}}, "gap_eV": {"r²SCAN+rVV10": 4.17, "HSE06": 5.28}}}, "changes": {"from": "ZrO2, stress-free", "the barrier to uniform reversal by the tetragonal structure, in meV per formula unit": {"r²SCAN+rVV10": -16.7, "r²SCAN": -15.2, "PBEsol": -17.3, "HSE06": -14.8, "methods_agree_on_the_sign": "yes among these, but there is no value in LDA"}, "the barrier to uniform reversal with the layers changing roles, in meV per formula unit": "Not compared, as the two cases' bands pass by different structures halfway.", "the barrier to uniform reversal across the cation planes, in meV per formula unit": {"r²SCAN+rVV10": -2.4, "r²SCAN": -3.7, "PBEsol": -8.3, "HSE06": -6.1, "methods_agree_on_the_sign": "yes among these, but there is no value in LDA"}, "the barrier on the lowest free path found, in meV per formula unit": {"r²SCAN+rVV10": -21.9, "r²SCAN": -20.4, "PBEsol": -23.0, "LDA": -20.5, "HSE06": -20.3, "methods_agree_on_the_sign": "yes"}, "the polarisation that reverses by the tetragonal structure, in μC/cm²": {"r²SCAN+rVV10": -11.6, "r²SCAN": -11.4, "PBEsol": -11.3, "methods_agree_on_the_sign": "yes among these, but there is no value in LDA"}, "the polarisation that reverses across the cation planes, in μC/cm²": {"r²SCAN+rVV10": 6.5, "r²SCAN": 6.0, "PBEsol": 6.0, "methods_agree_on_the_sign": "yes among these, but there is no value in LDA"}}, "r²SCAN+rVV10_structure_at_the_top_by_the_tetragonal_structure": {"cell_A": [[10.534, 0.0, 0.0], [0.0, 10.242, 0.0], [0.0, 0.0, 10.251]], "fractional_positions": {"La": "0.0109 0.0016 0.0217; 0.4919 0.4987 0.5187", "Zr": "0.9948 0.0052 0.5254; 0.9952 0.2469 0.2837; 0.0092 0.2499 0.7719; 0.9908 0.5143 0.0140; 0.9874 0.5102 0.5298; 0.0054 0.7439 0.2812; 0.0133 0.7462 0.7730; 0.2595 0.0125 0.2772; 0.2643 0.0043 0.7693; 0.2655 0.2502 0.0088; 0.2403 0.2485 0.5205; 0.2569 0.5072 0.7797; 0.2482 0.7399 0.0320; 0.2363 0.7427 0.5214; 0.4928 0.0024 0.0243; 0.4907 0.0034 0.5242; 0.5154 0.2432 0.2736; 0.5187 0.2379 0.7799; 0.4951 0.5058 0.0259; 0.5102 0.7497 0.2713; 0.5103 0.7427 0.7741; 0.7628 0.0055 0.2779; 0.7643 0.0045 0.7764; 0.7472 0.2411 0.0314; 0.7411 0.2459 0.5315; 0.7622 0.5066 0.2750; 0.7561 0.5018 0.7760; 0.7413 0.7459 0.0251; 0.7382 0.7504 0.5254", "Ge": "0.2654 0.4855 0.2701", "O": "0.1494 0.1650 0.1520; 0.1053 0.1253 0.3966; 0.1466 0.1123 0.6389; 0.1324 0.1392 0.8830; 0.1588 0.3752 0.3557; 0.0818 0.3543 0.6175; 0.1532 0.3855 0.9092; 0.1506 0.5753 0.1616; 0.0909 0.6378 0.4190; 0.1387 0.6089 0.6551; 0.1117 0.6316 0.9066; 0.0959 0.8226 0.1273; 0.1666 0.8715 0.3745; 0.0831 0.8535 0.6197; 0.1707 0.8660 0.8746; 0.4010 0.1428 0.1420; 0.3575 0.1312 0.3985; 0.3989 0.1397 0.6452; 0.3713 0.1257 0.8950; 0.3304 0.4073 0.1213; 0.3968 0.3764 0.3532; 0.3227 0.3859 0.6343; 0.4111 0.3752 0.8837; 0.4039 0.6510 0.1339; 0.3318 0.6208 0.3739; 0.3780 0.6502 0.6510; 0.3606 0.6245 0.8983; 0.3259 0.9089 0.1162; 0.4147 0.8910 0.3678; 0.3285 0.9023 0.6119; 0.4199 0.8875 0.8716; 0.6447 0.1101 0.1480; 0.6090 0.1195 0.4003; 0.6454 0.1072 0.6478; 0.6178 0.1114 0.9013; 0.5962 0.3579 0.1263; 0.6633 0.3626 0.3776; 0.5998 0.3486 0.6409; 0.6700 0.3583 0.8833; 0.6491 0.6079 0.1400; 0.6139 0.6274 0.3840; 0.6489 0.6221 0.6531; 0.6064 0.6116 0.8956; 0.5817 0.8526 0.1165; 0.6649 0.8656 0.3725; 0.5764 0.8519 0.6166; 0.6702 0.8537 0.8678; 0.8865 0.1383 0.1586; 0.8598 0.1385 0.4024; 0.8971 0.1384 0.6486; 0.8622 0.1443 0.8941; 0.8711 0.3822 0.1287; 0.9108 0.3953 0.3802; 0.8352 0.3960 0.6247; 0.9183 0.3998 0.8664; 0.8956 0.6322 0.1482; 0.8516 0.6362 0.3971; 0.8920 0.6427 0.6479; 0.8611 0.6323 0.9008; 0.8299 0.8848 0.1279; 0.9212 0.8997 0.3671; 0.8283 0.9050 0.6076; 0.9130 0.8903 0.8522"}}, "notes_on_the_results": {"doubts": ["In LDA, the reversed state of the route by the tetragonal structure relaxed to a structure nearer to the tetragonal phase. It ended 0.19 Å rms from the pure tetragonal phase, with 0 atoms over 0.7 Å from its sites, and 14% of the way to the polar phase.", "The free path reaches the same state as the route by the tetragonal structure over a lower top whose rows are also in step, so that band's barrier may be only an upper bound. The rest of the free path needn't be uniform, though.", "In LDA, the reversed state of the route with the layers changing roles relaxed to a structure nearer to the tetragonal phase. It ended 0.25 Å rms from the pure tetragonal phase, with 0 atoms over 0.7 Å from its sites, and 19% of the way to the polar phase.", "On the route with the layers changing roles, in r²SCAN+rVV10, r²SCAN and PBEsol, an atom ends on another site than its own, as when it fills a vacancy. That hop is part of the route's energies and of the charge that it moves.", "In LDA, the reversed state of the route across the cation planes relaxed to a structure nearer to the tetragonal phase. It ended 0.19 Å rms from the pure tetragonal phase, with 0 atoms over 0.7 Å from its sites, and 13% of the way to the polar phase."]}, "run_times": ["tighter r²SCAN+rVV10 relaxations of the phases in our DFT code, 12 runs (95 atoms): 44 to 234 s each on 8 vCPUs (AMD EPYC, Intel Xeon).", "one route's r²SCAN+rVV10 relaxations and elastic bands in our DFT code, with starts and steps from PET-MAD, 4 runs (95 atoms): 1,193 to 2,688 s each on 8 vCPUs (Intel Xeon).", "a search for paths with PET-MAD, and its r²SCAN+rVV10 saddles in our DFT code, 2 runs (95 atoms): 855 to 1,468 s each on 16 vCPUs (AMD EPYC).", "r²SCAN+rVV10 single points in our DFT code, with a search for lower electronic states and Bader charges (95 atoms): 2,277 s on 8 vCPUs (Intel Xeon).", "the phases, bands and saddle relaxed again in r²SCAN, in our DFT code, with steps from PET-MAD (95 atoms): 2,365 s on 8 vCPUs (AMD EPYC).", "tighter r²SCAN relaxations of the phases in our DFT code (95 atoms): 272 s on 8 vCPUs (AMD EPYC).", "r²SCAN single points in our DFT code, with a search for lower electronic states (95 atoms): 883 s on 8 vCPUs (Intel Xeon).", "the phases, bands and saddle relaxed again in PBEsol, in our DFT code, with steps from PET-MAD (95 atoms): 1,919 s on 8 vCPUs (Intel Xeon).", "tighter PBEsol relaxations of the phases in our DFT code (95 atoms): 435 s on 8 vCPUs (Intel Xeon).", "PBEsol single points in our DFT code, with a search for lower electronic states (95 atoms): 155 s on 8 vCPUs (AMD EPYC).", "the phases, bands and saddle relaxed again in LDA, in our DFT code, with steps from PET-MAD (95 atoms): 1,067 s on 8 vCPUs (Intel Xeon).", "tighter LDA relaxations of the phases in our DFT code (95 atoms): 292 s on 8 vCPUs (Intel Xeon).", "LDA single points in our DFT code, with a search for lower electronic states (95 atoms): 507 s on 8 vCPUs (Intel Xeon).", "HSE06 single points in our DFT code, with a search for lower electronic states (95 atoms): 3,338 s on 16 vCPUs (Intel Xeon).", "r²SCAN+rVV10 single points in our DFT code, with a search for lower electronic states and Berry phases (95 atoms): 4,351 s on 8 vCPUs (Intel Xeon).", "r²SCAN single points in our DFT code, with a search for lower electronic states and Berry phases (95 atoms): 3,668 s on 8 vCPUs (Intel Xeon).", "PBEsol single points in our DFT code, with a search for lower electronic states and Berry phases (95 atoms): 657 s on 8 vCPUs (AMD EPYC).", "r²SCAN+rVV10 single points in our DFT code, with a search for lower electronic states, 2 runs (95 atoms): 219 to 295 s each on 8 vCPUs (AMD EPYC, Intel Xeon)."]}